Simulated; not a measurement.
{"formula": "Ge4Sb2Te7", "space_group": "R-3m", "property": "band gap under pressure", "method": {"name": "r²SCAN+rVV10, from cells of slightly less and more volume with the shape and atoms relaxed, at 0 K", "program": "dft", "known_error": "In our tests of r²SCAN on nine mostly stiff crystals without moments, the gap's dE/d ln V was on average 1.0 eV from the measured one and its dE/dP 7 meV per GPa, though a soft crystal's error per GPa can be many times that."}, "notes": ["Its molecules, chains or layers are only weakly bound to one another, so the modulus, and any slope per GPa, is rough.", "The remaining notes are on the crystal's structure and ground state.", "The ground state's two gaps alone don't show whether spin–orbit coupling has inverted the bands.", "Without spin–orbit coupling, a narrow gap in r²SCAN+rVV10 of a compound of Sb, Te, Hg or Tl can be too wide as well as too narrow.", "With spin–orbit coupling a gap in r²SCAN+rVV10 is usually too narrow, unless the bands are inverted, so it needn't be nearer the real one than the gap without."], "caution": "Some of these results are doubtful; see the notes after them.", "values": {"gap_slope_with_pressure_meV_per_GPa": -176, "gap_slope_with_log_volume_eV": 6.85, "least_direct_gap_slope_with_log_volume_eV": 6.85, "hydrostatic_bulk_modulus_GPa": 38.9}, "structure": {"cell": {"a": 4.23, "c": 72.338}, "sites": [["Ge", "6c", 0, 0, 0.0708], ["Ge", "6c", 0, 0, 0.3098], ["Sb", "6c", 0, 0, 0.4553], ["Te", "3a", 0, 0, 0], ["Te", "6c", 0, 0, 0.1456], ["Te", "6c", 0, 0, 0.2394], ["Te", "6c", 0, 0, 0.3804]], "relaxed_in": "r²SCAN+rVV10", "starting_structure": "a calculated one, made by putting other elements into a structure from the Materials Project or the Crystallography Open Database and relaxing it with the learned potential PET-OMat"}, "ground_state": {"method": "r²SCAN+rVV10", "program": "dft", "energy_above_hull_meV_per_atom": 27, "band_gap_eV": 0.27, "band_gap_with_spin_orbit_eV": 0.07, "magnetic_order": "none"}, "notes_on_the_results": {"notes": ["With 1% less and more volume (steps of 0.01 in ln V), and the shape and atoms relaxed, the pressure changes by +0.41 and −0.36 GPa, which is a bulk modulus of 38.9 GPa. Each 1% of volume changes a by 0.24% and c by 0.53%.", "The r²SCAN+rVV10 gap changes by −68 meV when squeezed and by +69 meV when stretched, so dE/d ln V is 6.85 eV and dE/dP is −175.9 meV per GPa.", "The gap stays direct, so the least direct gap has nearly the same slope.", "Spin–orbit coupling more than halves the gap in r²SCAN+rVV10, so these values, which leave it out, may be far off."]}, "run_times": {"this_property": ["r²SCAN+rVV10 relaxation in a fixed cell, 7 runs (13 atoms, 121 k-points): from 6 s (1 step) to 17 s (4 steps) on 16 vCPUs (AMD EPYC), summing to 84 s.", "r²SCAN+rVV10 single point with band energies, 3 runs (13 atoms, 64 k-points, bands at 58 k-points): 10 to 13 s each on 16 vCPUs (AMD EPYC), summing to 33 s.", "Together these used 31 vCPU-minutes."]}}